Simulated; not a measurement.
{"property": "hyperfine couplings of a paramagnetic defect, as ESR and ENDOR would see them", "host": "monoclinic HfO₂", "formula": "HfO2", "defect": "Ba on a site of Hf next to a vacancy of O", "symbol": "Ba_Hf–v_O", "charge": 1, "spin_S": "1/2", "lies_on": "site 2 of O's 2 kinds (3 Hf at a mean 2.08 Å in the crystal)", "method": "Every coupling is calculated by DFT, and not measured, in the plane-wave PAW program VASP 6.6.1 (a patched build), with the tensors as in Szász, Hornos, Marsman and Gali (Phys. Rev. B 88, 075202). Each is under its method's name: the screened hybrid HSE06; DD-PBE0, an unscreened hybrid with a share of 1/ε∞ = 0.22 of exact exchange (with ε∞ from r²SCAN in our DFT code); the meta-GGA r²SCAN; or the GGA PBEsol. With less exact exchange a trapped carrier tends to spread further. The cell has 144 sites, on r²SCAN's lattice from our DFT code, with the Γ point alone, a cutoff of 400 eV and the PAW files Ba_sv, Hf_sv and O. The starting structure and the spin came from an earlier search over sites, shapes and spins, in r²SCAN and HSE06 in our DFT code. HSE06 relaxed it at that spin, aiming at forces under 0.05 eV/Å. Each method was then made self-consistent at that one structure and spin, from HSE06's orbitals. The contact term includes VASP's perturbative term for the core's polarisation at O, which VASP finds with a GGA's potential in every method. It leaves out the frozen core's polarisation at Ba and Hf. No quadrupole coupling is given for Hf, as the field gradient there depends too much on the PAW file or on spin–orbit coupling. The calculation is scalar-relativistic, with no spin–orbit coupling, and so has no g shift and no orbital term. It has no vibrations either. Nuclear spins, moments and abundances are from EasySpin's table, after Stone (IAEA INDC(NDS)-0658 and 0650).", "lab_check": "For nuclei other than transition-metal guests' own, the method passed its check against 73 measured couplings of 45 centres: HSE06's median error in a coupling's size was 7%, with 65 within 30%. DD-PBE0's was 7%, r²SCAN's 10% and PBEsol's 19%. HSE06's median error in 16 measured quadrupole couplings' sizes was 8%, and 58 of 71 centres had the point group of their source's model. Signs weren't checked, and many of the measured values were read from abstracts or from others' tables. Another 8 measured centres have no finished calculation.", "known_error": "In tests in HSE06 on a few centres, the largest coupling of the atom with the most spin changed by up to 7% in a cell twice as large (5 centres, in SiC, AlN, Si₃N₄ and HfO₂), by up to 3% with a higher cutoff and finer grids (9 centres), and by under 1% when relaxed further (10). In the first two of those tests, weaker couplings changed by up to 11% and 6%. All of those were at the Γ point. For five more centres in smaller cells of InGaZnO₄, In₂O₃ and ZnO, three of them at a mean-value point, the higher cutoff and finer grids changed none by over 4%. In narrower gaps the spin reaches further, and the errors are larger: for Se⁺ in Si, in PBEsol, 512 sites on a mesh changed the nearest Si's coupling by about 20%, and a weaker one by over a factor of two. Each PAW file was tested on a few small radicals or free ions, against all-electron X2C in PySCF in the same functional, with the coupling's operator by our own code. Each isotope below has VASP's error in a for the worst test with s-like spin, and for the worst with pure p or d spin, whose a comes from polarisation alone, where there was such a test. Those errors are percentages of the all-electron HSE06 value, and a positive one lies on the side away from zero. With p or d spin, much of r²SCAN's and PBEsol's difference from HSE06 in a is this error in the core's treatment, so b and the atoms' spins compare the functionals more fairly. The field gradients weren't tested in that way. Quadrupole couplings of B, Zn, Ga, Ge and In may be somewhat off. Searching 61 defects again, with three times the random moves, found a lower state at 7 of their 183 stable charges (4%).", "definitions": "Couplings are for H = S·A·I, with the state's whole spin S, and include the sign of the isotope's magnetic moment. The isotropic part a is the contact term. The axial part b is half of the dipolar principal value of largest size, so an axial tensor has a + 2b along its axis and a − b across it. At g = 2, 28.0 MHz splits a line by 1 mT. Vzz is the electric field gradient's principal value of largest size, and η is |Vxx − Vyy|/|Vzz|. In the methods other than HSE06, b and Vzz are from the principal values whose axes lie nearest to HSE06's. An atom's spin is the net spin, in electrons, of all the space that is nearer to it than to any other atom, so a vacancy's is shared among its neighbours. The parts by angular momentum are those within its PAW sphere, which misses much of a diffuse orbital and can take in some of a neighbour's. Places are in Å from the defect's middle. They and the axes are in the Cartesian frame of the primitive cell below. A small v is a vacancy.", "notes": ["In the search this charge was never the lowest, at any Fermi level in the gap, so it would be seen only out of equilibrium, as after light or irradiation."], "structure_in_HSE06": {"in_words": "One Ba lies 0.57 Å from a 7-fold site of Hf, with 8 O at 2.40 to 3.35 Å. A 3-fold site of O is empty, 1.53 Å from the Ba.", "atoms_as_element_x_y_z_spin": ["Ba -0.62 0.40 -0.21 0.03", "O 2.53 -0.82 0.97 0.00", "Hf 1.93 -2.12 -0.61 0.00", "O -1.95 -0.98 -1.66 0.00", "Hf 1.42 0.35 2.35 0.00", "O -0.03 2.71 -0.58 0.69", "O 0.94 -1.08 -2.16 0.00", "O -0.26 1.32 2.11 0.00", "O -2.29 -1.01 1.16 0.01", "O -2.22 1.79 -1.81 0.00", "O 0.04 -2.85 -0.67 0.00", "O 0.22 -1.28 2.74 0.00", "O -2.72 1.84 1.01 0.00", "O 2.36 1.81 0.94 0.00", "O 0.64 4.79 0.16 0.23"]}, "spin_on_all_atoms_by_element": {"HSE06": {"Ba": 0.03, "Hf": -0.03, "O": 1.0}, "DD-PBE0": {"Ba": 0.03, "Hf": -0.03, "O": 1.0}, "r²SCAN": {"Ba": 0.03, "Hf": -0.03, "O": 1.0}, "PBEsol": {"Ba": 0.04, "Hf": -0.03, "O": 0.99}}, "isotopes": {"¹³⁷Ba": {"I": "3/2", "γ/2π_MHz/T": 4.763, "Q_barn": 0.245, "natural_abundance_percent": 11.232, "tests_on_radicals": {"with s-like spin": {"all_electron_a_in_HSE06_MHz": 1901, "VASP's_error_percent": {"HSE06": 4, "r²SCAN": -5, "PBEsol": 5}}, "VASP's_error_in_b_in_HSE06_percent": 4}}, "¹⁷O": {"I": "5/2", "γ/2π_MHz/T": -5.774, "Q_barn": -0.0256, "natural_abundance_percent": 0.038, "tests_on_radicals": {"with s-like spin": {"all_electron_a_in_HSE06_MHz": -275, "VASP's_error_percent": {"HSE06": 3, "r²SCAN": 15, "PBEsol": 6}}, "with pure p spin": {"all_electron_a_in_HSE06_MHz": -58.8, "VASP's_error_percent": {"HSE06": 5, "r²SCAN": 69, "PBEsol": 19}}, "VASP's_error_in_b_in_HSE06_percent": 2}}, "¹⁷⁷Hf": {"I": "7/2", "γ/2π_MHz/T": 1.728, "Q_barn": 3.37, "natural_abundance_percent": 18.6, "tests_on_radicals": {"with pure d spin": "none", "with s-like spin": {"all_electron_a_in_HSE06_MHz": 511, "VASP's_error_percent": {"HSE06": 10, "r²SCAN": 10, "PBEsol": 12}}, "VASP's_error_in_b_in_HSE06_percent": -7}}}, "about_the_shells": "No symmetry was imposed on the runs. The approximate point group has those of the crystal's operations that keep the nearby atoms within 0.07 Å (0.2 Å in a flexible network, if its bonds match), and the main spins and their couplings within 15%, in HSE06 or on a mesh if one was run. Spins and tensors are averaged over it, since the supercell and its k-point often have less symmetry than the defect. Where they split like nuclei by more than that, the group found is too low. A shell is the nuclei of one element that lie about as far from the defect's middle and whose principal values match within about 5% of the largest, by symmetry or by chance. Its values are their mean, and its place, neighbours and axis are those of one of them. Only the defect's own atoms, those with the most spin and the most strongly coupled are given, and none that lies nearly as close to the defect's image in the next cell. The values are for one frozen structure, whose spin can be gathered on fewer atoms than ESR finds. A real centre that hops or tunnels between like distortions shows their average, and one on another of the host's sites may differ.", "approximate_point_group": "C1", "shells": [{"nucleus": "¹³⁷Ba", "count": 1, "role": "the defect's own", "place_Å": "-0.62 0.40 -0.21", "from_the_nearest_atom_with_the_most_spin_Å": 2.42, "neighbours": "8 O at 2.40 to 3.35 Å", "spin_on_each_atom": {"HSE06": 0.033, "DD-PBE0": 0.033, "r²SCAN": 0.033, "PBEsol": 0.035}, "spin_in_its_sphere_in_HSE06": {"s": 0.002, "p": 0.023, "d": 0.011}, "isotropic_a_MHz": {"HSE06": 107, "DD-PBE0": 104, "r²SCAN": 104, "PBEsol": 69.0}, "axial_b_MHz": {"HSE06": 41.8, "DD-PBE0": 41.8, "r²SCAN": 43.9, "PBEsol": 44.6}, "principal_values_in_HSE06_MHz": [190, 65.3, 64.3], "axis_of_b_in_HSE06": "0.39 0.91 -0.15", "quadrupole_coupling_eQVzz/h_MHz": {"HSE06": -162, "DD-PBE0": -162, "r²SCAN": -157, "PBEsol": -140}, "η_in_HSE06": 0.69}, {"nucleus": "¹⁷O", "count": 1, "role": "the one with the most spin in HSE06", "place_Å": "-0.03 2.71 -0.58", "neighbours": "2 Hf at 2.07 to 2.25 Å, 1 O at 2.31 Å and 1 Ba at 2.42 Å", "spin_on_each_atom": {"HSE06": 0.695, "DD-PBE0": 0.68, "r²SCAN": 0.622, "PBEsol": 0.507}, "spin_in_its_sphere_in_HSE06": {"s": 0.012, "p": 0.58}, "isotropic_a_MHz": {"HSE06": -58.7, "DD-PBE0": -55.7, "r²SCAN": -90.0, "PBEsol": -34.2}, "core's_part_of_a_in_HSE06_MHz": 92.4, "axial_b_MHz": {"HSE06": -108, "DD-PBE0": -106, "r²SCAN": -97.8, "PBEsol": -77.4}, "principal_values_in_HSE06_MHz": [-275, 49.4, 49.1], "axis_of_b_in_HSE06": "-0.05 0.98 0.17", "quadrupole_coupling_eQVzz/h_MHz": {"HSE06": -12.1, "DD-PBE0": -11.9, "r²SCAN": -10.5, "PBEsol": -8.03}, "η_in_HSE06": 0.09}, {"nucleus": "¹⁷O", "count": 1, "place_Å": "0.64 4.79 0.16", "from_the_nearest_atom_with_the_most_spin_Å": 2.31, "neighbours": "3 Hf at 2.05 to 2.18 Å and 1 O at 2.31 Å", "spin_on_each_atom": {"HSE06": 0.231, "DD-PBE0": 0.237, "r²SCAN": 0.244, "PBEsol": 0.247}, "spin_in_its_sphere_in_HSE06": {"s": 0.007, "p": 0.201}, "isotropic_a_MHz": {"HSE06": -40.3, "DD-PBE0": -38.4, "r²SCAN": -48.2, "PBEsol": -23.7}, "core's_part_of_a_in_HSE06_MHz": 32.7, "axial_b_MHz": {"HSE06": -38.4, "DD-PBE0": -39.4, "r²SCAN": -40.0, "PBEsol": -38.6}, "principal_values_in_HSE06_MHz": [-117, -2.26, -1.44], "axis_of_b_in_HSE06": "0.47 0.87 0.14", "quadrupole_coupling_eQVzz/h_MHz": {"HSE06": -3.25, "DD-PBE0": -3.38, "r²SCAN": -3.39, "PBEsol": -3.37}, "η_in_HSE06": 0.39}, {"nucleus": "¹⁷⁷Hf", "count": 1, "place_Å": "1.94 3.35 -0.50", "from_the_nearest_atom_with_the_most_spin_Å": 2.07, "neighbours": "7 O at 2.05 to 2.19 Å", "spin_on_each_atom": {"HSE06": -0.021, "DD-PBE0": -0.02, "r²SCAN": -0.019, "PBEsol": -0.014}, "spin_in_its_sphere_in_HSE06": {"s": -0.001, "p": -0.001, "d": -0.022}, "isotropic_a_MHz": {"HSE06": -25.5, "DD-PBE0": -24.9, "r²SCAN": -24.2, "PBEsol": -18.9}, "axial_b_MHz": {"HSE06": 0.66, "DD-PBE0": 0.64, "r²SCAN": 0.55, "PBEsol": 0.31}, "principal_values_in_HSE06_MHz": [-26.6, -25.8, -24.2], "axis_of_b_in_HSE06": "0.48 -0.27 0.84"}, {"nucleus": "¹⁷⁷Hf", "count": 1, "place_Å": "-0.68 2.92 -2.72", "from_the_nearest_atom_with_the_most_spin_Å": 2.25, "neighbours": "7 O at 2.05 to 2.26 Å", "spin_on_each_atom": {"HSE06": -0.007, "DD-PBE0": -0.007, "r²SCAN": -0.007, "PBEsol": -0.006}, "spin_in_its_sphere_in_HSE06": {"p": -0.001, "d": -0.007}, "isotropic_a_MHz": {"HSE06": -11.5, "DD-PBE0": -11.2, "r²SCAN": -11.5, "PBEsol": -9.22}, "axial_b_MHz": {"HSE06": 0.33, "DD-PBE0": 0.32, "r²SCAN": 0.33, "PBEsol": 0.27}, "principal_values_in_HSE06_MHz": [-12.2, -11.6, -10.9]}, {"nucleus": "¹⁷⁷Hf", "count": 1, "place_Å": "1.35 5.42 2.12", "from_the_nearest_atom_with_the_most_spin_Å": 4.07, "neighbours": "7 O at 2.01 to 2.27 Å", "spin_on_each_atom": {"HSE06": 0.002, "DD-PBE0": 0.002, "r²SCAN": 0.001, "PBEsol": 0.001}, "spin_in_its_sphere_in_HSE06": {"d": 0.001}, "isotropic_a_MHz": {"HSE06": 4.09, "DD-PBE0": 4.17, "r²SCAN": 3.24, "PBEsol": 2.56}, "axial_b_MHz": {"HSE06": 1.11, "DD-PBE0": 1.14, "r²SCAN": 1.15, "PBEsol": 1.22}, "principal_values_in_HSE06_MHz": [6.31, 3.08, 2.9], "axis_of_b_in_HSE06": "0.29 0.20 0.93"}, {"nucleus": "¹⁷⁷Hf", "count": 1, "place_Å": "-1.14 5.87 -0.07", "from_the_nearest_atom_with_the_most_spin_Å": 3.39, "neighbours": "7 O at 2.06 to 2.25 Å", "spin_on_each_atom": {"HSE06": -0.002, "DD-PBE0": -0.002, "r²SCAN": -0.003, "PBEsol": -0.002}, "spin_in_its_sphere_in_HSE06": {"d": -0.002}, "isotropic_a_MHz": {"HSE06": -5.63, "DD-PBE0": -5.6, "r²SCAN": -6.38, "PBEsol": -5.56}, "axial_b_MHz": {"HSE06": -0.13, "DD-PBE0": -0.12, "r²SCAN": -0.13, "PBEsol": -0.11}, "principal_values_in_HSE06_MHz": [-5.88, -5.57, -5.43], "axis_of_b_in_HSE06": "0.83 -0.55 -0.08"}, {"nucleus": "¹⁷⁷Hf", "count": 1, "place_Å": "3.60 2.87 2.58", "from_the_nearest_atom_with_the_most_spin_Å": 4.81, "neighbours": "7 O at 2.02 to 2.32 Å", "spin_on_each_atom": {"HSE06": 0.0, "DD-PBE0": 0.0, "r²SCAN": 0.0, "PBEsol": 0.0}, "isotropic_a_MHz": {"HSE06": -0.74, "DD-PBE0": -0.71, "r²SCAN": -0.61, "PBEsol": -0.59}, "axial_b_MHz": {"HSE06": 0.04, "DD-PBE0": 0.05, "r²SCAN": 0.04, "PBEsol": 0.04}, "principal_values_in_HSE06_MHz": [-0.81, -0.76, -0.65]}], "agreement_between_methods": {"about": "Each is against HSE06. The overlap is 1 − Σ|s − s′|/Σ(|s| + |s′|) over all atoms, and is 1 where their spins are the same. The counts and the mean are over the shells above that have a principal value of 5 MHz or more in HSE06, and the mean is of the changes' sizes, in the principal value whose axis lies nearest to that of HSE06's largest. DD-PBE0 has nearly HSE06's share of exact exchange in this host, so their agreement is little test.", "DD-PBE0": {"overlap_of_the_atoms'_spins": 0.99, "shells_with_the_same_sign_of_a": "7 of 7", "same_strongest_shell": true, "mean_change_in_the_largest_principal_value_percent": 2}, "r²SCAN": {"overlap_of_the_atoms'_spins": 0.93, "shells_with_the_same_sign_of_a": "7 of 7", "same_strongest_shell": true, "mean_change_in_the_largest_principal_value_percent": 7}, "PBEsol": {"overlap_of_the_atoms'_spins": 0.82, "shells_with_the_same_sign_of_a": "7 of 7", "same_strongest_shell": true, "mean_change_in_the_largest_principal_value_percent": 19}}, "host_crystal": {"space_group": "P2_1/c", "primitive_cell_Å": ["5.1136 0.0000 -0.0068", "0.0000 5.1816 0.0000", "-0.8647 0.0000 5.2237"], "supercell_matrix": [[-1, 2, -1], [1, 2, 1], [2, -1, -1]], "nearest_image_Å": 12.4}, "run_times": ["a rough start in PBEsol or PBEsol+U, an HSE06 relaxation, and the couplings in HSE06 and then in the three other methods, in VASP (143 atoms): 6,919 s on 16 vCPUs (Intel Xeon)."]}